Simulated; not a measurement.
{"material": "Immm CsS(010) on Fd-3m C(111)", "family": "junctions of semiconductors and insulators", "design": {"substrate": "C", "film": "CsS", "fit": 1}, "method": "One abrupt interface between two stoichiometric slabs in vacuum, at 0 K, with the film strained to the substrate. Indices are on the axes of each space group's standard setting. Each crystal was relaxed beforehand in r²SCAN+rVV10 in VASP. The learned potential PET-MAD ranked its faces and endings, and with D3 chose the arrangement, and but for magnetic metals and some other magnets set the film's thinning and inner displacements and each slab's far face, which DFT holds as they are. r²SCAN+rVV10 in our DFT code (PAW, 480 eV, dipole correction) relaxed up to 6 Å on each side of the interface, and the same atoms of each slab alone, for up to three pairs of endings. The values are those of the pair with the highest work of separation less the cost of its two cuts, which is the potential's less what the bare slabs gain in DFT. That pair's bare substrate is then looked up in a table, made once beforehand, of the slabs that this library's calculations relaxed for the same cut of that face. The lowest in the same cell and on the same k-mesh is taken, unless one on another mesh, or in a smaller cell that tiles this one, is clearly lower. Any with more paired anions is passed over. The table's slab is run as it stands, in this cell and on this k-mesh, and here it's 2.30 J/m² lower than the search's own. So the work of separation, the substrate's bare levels and the dipole are that slab's. The bare film is the search's own, and may not be its lowest. The film is then joined to that slab again, as it is wherever under 0.5 J/m² of work is left, or under 1.1 where only the bare slab has rebuilt diamond's (111) face. On that build the new cell ends 1.32 J/m² below the first, so it's reported, and its positions from the learned potential are that placing's. The single points of both bare slabs are then that build's too, as are the bulk runs that line the slabs up. HSE06's edges are from an earlier build, and keep the places that they have there against the middle of r²SCAN+rVV10's gap. Band edges are those of the unstrained bulk crystals in HSE06, plus any spin–orbit shift, lined up by the atoms' potentials in each slab's middle, and followed to the interface along any field there. The spin–orbit shifts of CsS are from r²SCAN in VASP.", "check_against_measurements": {"summary": "The valence offsets were compared with published measurements on 103 pairs, whatever face was measured, and the conduction offsets on 40, many of them derived from measured gaps. They were 0.91 and 0.93 eV off (root mean square). Half of the valence offsets were within 0.38 eV, but 19 missed by over 1 eV, and the worst by 3.9 eV. Sorted afterwards, those with a face that is said to be made neutral by a partly filled plane, or with a warning of a field, did no better than predicting no change, and those with a gap of over 6 eV were about 1.2 eV off. The work and the dipole are unchecked. About a fifth of the library was added after this comparison: most of its magnets, ordered alloys and semimetals, every crystal of over 24 atoms, and those with Pr, Nd or a noble gas.", "properties": {"valence offset": {"bar": "missed, with a mean error in a change of 0.92 eV, against a bar of 0.35 and 1.76 for predicting no change", "least_change_taken_as_resolved": "0.95 eV"}, "conduction offset": {"bar": "missed, with a mean error in a change of 0.70 eV, against a bar of 0.35 and 1.42 for predicting no change", "least_change_taken_as_resolved": "0.95 eV"}}}, "known_limit": "Our DFT code often warns that a k-mesh, which is shifted off Γ, lacks the crystal's symmetry. For 107 bulk crystals with that warning, the HSE06 gaps were within 0.1 eV of VASP's. Its effect on the slabs is untested.", "warnings": ["Nothing tests how far the two crystals would react in time, or whether this interface could be grown. Other faces, endings or oxygen contents can give very different values."], "caution": "Some of these results are doubtful; see the notes after them.", "substrate": {"formula": "C", "space_group": "Fd-3m", "lattice_lengths_A": [3.559, 3.559, 3.559], "face": "(111)", "cells_in_the_ending": 1, "outer_planes_before_relaxing": "C, C at 0.5 Å, C at 2.1 Å, C at 2.6 Å", "hse06_gap_eV": 5.3, "r2scan_rvv10_gap_without_spin_orbit_coupling_eV": 4.33, "spin_orbit_coupling_included": false, "bare_ionisation_energy_eV": null, "bare_electron_affinity_eV": null}, "film": {"formula": "CsS", "space_group": "Immm", "lattice_lengths_A": [5.132, 7.331, 8.886], "face": "(010)", "cells_in_the_ending": 1, "outer_planes_before_relaxing": "S, Cs₂ at 1.1 Å, S at 2.1 Å", "on_the_relaxed_bare_face": "each element's outermost atom lies at a depth of 0.0 Å for S and 1.0 Å for Cs", "note": "The lattice lengths are the unstrained crystal's, and the bare levels the strained film's.", "hse06_gap_eV": 2.7, "r2scan_rvv10_gap_without_spin_orbit_coupling_eV": 1.91, "spin_orbit_coupling_included": true, "bare_ionisation_energy_eV": null, "bare_electron_affinity_eV": null}, "fit": "1 cell of CsS(010) on 8 of C(111), with [100] along [10-1], in 43.9 Å² and 140 atoms; the film is strained by −1.9% and −1.9% in the plane and +1.8% along its normal", "values": {"valence_offset_eV": null, "conduction_offset_eV": null, "work_of_separation_J_per_m2": null, "shortest_distance_across_A": 3.1, "interface_dipole_eV": null, "alignment": null}, "standard_errors": {}, "definitions": {"valence_offset_eV": "The film's valence edge less the substrate's.", "conduction_offset_eV": "The film's conduction edge less the substrate's.", "work_of_separation_J_per_m2": "The energy to part the interface into two relaxed slabs, with the film still strained.", "shortest_distance_across_A": "The shortest distance between an atom of the substrate and one of the film.", "interface_dipole_eV": "How far joining raises the film's levels against the substrate's, from where a common vacuum level puts them."}, "search": ["C ends, before relaxing and in one cell of its face, in C, C at 0.5 Å, C at 2.1 Å, C at 2.6 Å", "CsS ends, before relaxing and in one cell of its face, in S, Cs₂ at 1.1 Å, S at 2.1 Å", "the far face of C, away from the interface, is capped with hydrogen, which the count of atoms includes"], "other_endings": [], "bonding": "shortest distance across 3.10 Å (S–C, the film's atom first); contacts within 1.17 times their covalent radii and 0.7 Å of both atoms' shortest: Cs–C 11.4 per nm² at 3.43–3.73 Å", "structure": {"cell_A": [[5.033, 0.0, 0.0], [0.0, 8.717, 0.0], [0.0, 0.0, 48.0]], "symbols": "C C C C C C C C C C C C C C H C C C C C C C C C C C C C C H C C C C C C C C C C C C C C H C C C C C C C C C C C C C C H C C C C C C C C C C C C C C H C C C C C C C C C C C C C C H C C C C C C C C C C C C C C H C C C C C C C C C C C C C C H S Cs Cs S S Cs Cs S S Cs Cs S S Cs Cs S S Cs Cs S", "substrate_atoms": 120, "positions_from_the_learned_potential_A": [[1.26, 0.73, 8.41], [0.0, 1.45, 8.89], [0.0, 1.45, 10.43], [0.0, 8.72, 10.95], [0.0, 0.0, 12.48], [1.26, 0.73, 13.0], [1.26, 0.73, 14.54], [0.0, 1.45, 15.05], [0.0, 1.45, 16.59], [0.0, 0.0, 17.11], [5.03, 0.0, 18.59], [1.2, 0.76, 19.16], [1.88, 0.37, 21.4], [0.69, 1.05, 20.7], [1.26, 0.73, 7.31], [3.78, 0.73, 8.41], [2.52, 1.45, 8.89], [2.52, 1.45, 10.43], [2.52, 8.72, 10.95], [2.52, 0.0, 12.48], [3.77, 0.73, 13.0], [3.77, 0.73, 14.54], [2.52, 1.45, 15.05], [2.52, 1.45, 16.59], [2.52, 0.0, 17.11], [2.52, 8.72, 18.75], [3.82, 0.7, 19.18], [4.3, 0.42, 20.71], [3.11, 1.11, 21.4], [3.78, 0.73, 7.31], [2.52, 2.91, 8.41], [1.26, 3.63, 8.89], [1.26, 3.63, 10.43], [1.26, 2.18, 10.95], [1.26, 2.18, 12.48], [2.52, 2.91, 13.0], [2.52, 2.91, 14.54], [1.26, 3.63, 15.05], [1.26, 3.63, 16.59], [1.26, 2.18, 17.11], [1.26, 2.18, 18.59], [2.46, 2.94, 19.16], [3.14, 2.55, 21.4], [1.95, 3.23, 20.7], [2.52, 2.91, 7.31], [1.26, 5.08, 8.41], [0.0, 5.81, 8.89], [0.0, 5.81, 10.43], [0.0, 4.36, 10.95], [0.0, 4.36, 12.48], [1.26, 5.09, 13.0], [1.26, 5.09, 14.54], [0.0, 5.81, 15.05], [0.0, 5.81, 16.59], [0.0, 4.36, 17.11], [0.0, 4.36, 18.75], [1.31, 5.06, 19.19], [1.78, 4.78, 20.71], [0.59, 5.47, 21.4], [1.26, 5.08, 7.31], [0.0, 2.91, 8.41], [3.78, 3.63, 8.89], [3.77, 3.63, 10.43], [3.78, 2.18, 10.95], [3.77, 2.18, 12.48], [0.0, 2.91, 13.0], [0.0, 2.91, 14.54], [3.77, 3.63, 15.05], [3.77, 3.63, 16.59], [3.77, 2.18, 17.11], [3.78, 2.18, 18.75], [0.05, 2.88, 19.19], [0.53, 2.6, 20.71], [4.37, 3.29, 21.4], [0.0, 2.91, 7.31], [3.78, 5.08, 8.41], [2.52, 5.81, 8.89], [2.52, 5.81, 10.43], [2.52, 4.36, 10.95], [2.52, 4.36, 12.48], [3.77, 5.09, 13.0], [3.77, 5.09, 14.54], [2.52, 5.81, 15.05], [2.52, 5.81, 16.59], [2.52, 4.36, 17.11], [2.52, 4.36, 18.59], [3.71, 5.12, 19.16], [4.4, 4.72, 21.4], [3.21, 5.41, 20.7], [3.78, 5.08, 7.31], [2.52, 7.26, 8.41], [1.26, 7.99, 8.89], [1.26, 7.99, 10.43], [1.26, 6.54, 10.95], [1.26, 6.54, 12.48], [2.52, 7.26, 13.0], [2.52, 7.26, 14.54], [1.26, 7.99, 15.05], [1.26, 7.99, 16.59], [1.26, 6.54, 17.11], [1.26, 6.54, 18.75], [2.57, 7.23, 19.19], [3.04, 6.96, 20.71], [1.85, 7.65, 21.4], [2.52, 7.26, 7.31], [0.0, 7.26, 8.41], [3.78, 7.99, 8.89], [3.77, 7.99, 10.43], [3.78, 6.54, 10.95], [3.77, 6.54, 12.48], [0.0, 7.26, 13.0], [0.0, 7.26, 14.54], [3.77, 7.99, 15.05], [3.77, 7.99, 16.59], [3.77, 6.54, 17.11], [3.77, 6.54, 18.59], [4.97, 7.3, 19.16], [0.62, 6.9, 21.4], [4.46, 7.59, 20.7], [0.0, 7.26, 7.31], [1.87, 4.51, 40.69], [4.38, 6.54, 39.74], [4.39, 2.48, 39.74], [1.87, 4.51, 38.57], [4.39, 0.16, 37.08], [1.87, 2.25, 35.98], [1.87, 6.77, 35.99], [4.39, 0.15, 34.97], [1.88, 4.51, 33.34], [4.39, 6.6, 32.28], [4.4, 2.42, 32.29], [1.88, 4.51, 31.24], [4.39, 0.16, 29.61], [1.87, 2.26, 28.59], [1.88, 6.77, 28.59], [4.39, 0.16, 27.49], [1.87, 4.52, 25.98], [4.39, 6.55, 24.83], [4.39, 2.49, 24.84], [1.87, 4.51, 23.86]], "relaxed_positions_A": [[1.26, 0.73, 8.41], [0.0, 1.45, 8.89], [0.0, 1.45, 10.43], [0.0, 8.72, 10.95], [0.0, 0.0, 12.48], [1.26, 0.73, 13.0], [1.26, 0.73, 14.54], [0.0, 1.45, 15.05], [0.0, 1.45, 16.59], [0.0, 0.0, 17.11], [5.03, 0.0, 18.59], [1.2, 0.76, 19.16], [1.88, 0.37, 21.42], [0.69, 1.06, 20.7], [1.26, 0.73, 7.31], [3.78, 0.73, 8.41], [2.52, 1.45, 8.89], [2.52, 1.45, 10.43], [2.52, 8.72, 10.95], [2.52, 0.0, 12.48], [3.77, 0.73, 13.0], [3.77, 0.73, 14.54], [2.52, 1.45, 15.05], [2.52, 1.45, 16.59], [2.52, 0.0, 17.11], [2.52, 8.72, 18.75], [3.82, 0.7, 19.19], [4.3, 0.42, 20.71], [3.11, 1.11, 21.42], [3.78, 0.73, 7.31], [2.52, 2.91, 8.41], [1.26, 3.63, 8.89], [1.26, 3.63, 10.43], [1.26, 2.18, 10.95], [1.26, 2.18, 12.48], [2.52, 2.91, 13.0], [2.52, 2.91, 14.54], [1.26, 3.63, 15.05], [1.26, 3.63, 16.59], [1.26, 2.18, 17.11], [1.26, 2.18, 18.59], [2.45, 2.94, 19.16], [3.14, 2.55, 21.4], [1.95, 3.23, 20.7], [2.52, 2.91, 7.31], [1.26, 5.08, 8.41], [0.0, 5.81, 8.89], [0.0, 5.81, 10.43], [0.0, 4.36, 10.95], [0.0, 4.36, 12.48], [1.26, 5.09, 13.0], [1.26, 5.09, 14.54], [0.0, 5.81, 15.05], [0.0, 5.81, 16.59], [0.0, 4.36, 17.11], [0.0, 4.36, 18.75], [1.31, 5.06, 19.18], [1.79, 4.78, 20.71], [0.6, 5.47, 21.4], [1.26, 5.08, 7.31], [0.0, 2.91, 8.41], [3.78, 3.63, 8.89], [3.77, 3.63, 10.43], [3.78, 2.18, 10.95], [3.77, 2.18, 12.48], [0.0, 2.91, 13.0], [0.0, 2.91, 14.54], [3.77, 3.63, 15.05], [3.77, 3.63, 16.59], [3.77, 2.18, 17.11], [3.78, 2.18, 18.75], [0.05, 2.88, 19.18], [0.53, 2.6, 20.7], [4.37, 3.29, 21.4], [0.0, 2.91, 7.31], [3.78, 5.08, 8.41], [2.52, 5.81, 8.89], [2.52, 5.81, 10.43], [2.52, 4.36, 10.95], [2.52, 4.36, 12.48], [3.77, 5.09, 13.0], [3.77, 5.09, 14.54], [2.52, 5.81, 15.05], [2.52, 5.81, 16.59], [2.52, 4.36, 17.11], [2.52, 4.36, 18.59], [3.71, 5.12, 19.16], [4.4, 4.72, 21.4], [3.21, 5.41, 20.7], [3.78, 5.08, 7.31], [2.52, 7.26, 8.41], [1.26, 7.99, 8.89], [1.26, 7.99, 10.43], [1.26, 6.54, 10.95], [1.26, 6.54, 12.48], [2.52, 7.26, 13.0], [2.52, 7.26, 14.54], [1.26, 7.99, 15.05], [1.26, 7.99, 16.59], [1.26, 6.54, 17.11], [1.26, 6.54, 18.75], [2.56, 7.24, 19.19], [3.04, 6.96, 20.71], [1.85, 7.65, 21.41], [2.52, 7.26, 7.31], [0.0, 7.26, 8.41], [3.78, 7.99, 8.89], [3.77, 7.99, 10.43], [3.78, 6.54, 10.95], [3.77, 6.54, 12.48], [0.0, 7.26, 13.0], [0.0, 7.26, 14.54], [3.77, 7.99, 15.05], [3.77, 7.99, 16.59], [3.77, 6.54, 17.11], [3.77, 6.54, 18.59], [4.97, 7.3, 19.16], [0.62, 6.9, 21.41], [4.47, 7.59, 20.7], [0.0, 7.26, 7.31], [1.93, 4.43, 40.65], [4.45, 6.46, 39.7], [4.45, 2.41, 39.7], [1.93, 4.44, 38.53], [4.45, 0.08, 37.04], [1.93, 2.17, 35.93], [1.94, 6.7, 35.94], [4.45, 0.08, 34.92], [1.94, 4.44, 33.29], [4.45, 6.53, 32.24], [4.46, 2.34, 32.25], [1.94, 4.43, 31.19], [4.45, 0.08, 29.56], [1.94, 2.18, 28.54], [1.94, 6.7, 28.53], [4.46, 0.08, 27.45], [2.06, 4.44, 25.99], [4.59, 6.51, 24.67], [4.58, 2.29, 24.68], [2.08, 4.39, 23.91]], "largest_force_eV_per_A": 0.143}, "notes_on_the_results": {"warnings": ["Alone, the slab of C has states deep in its gap, as a face that isn't fully reconstructed does. Its bare levels, the dipole and the work may therefore be far from a real surface's, and so may the line-up where the crystals hardly bond.", "The joined cell has next to no gap in r²SCAN, so the offsets depend on how the states there are filled.", "The calculated cell of CsS differs in shape from its measured one by over 5%, so the fit and the strains may not be the real crystal's.", "The comparison with measurements had each search's own bare slabs and joined cell, so it doesn't test a work that is found this way."], "why_null": "Values of bare_ionisation_energy_eV, bare_electron_affinity_eV, valence_offset_eV, conduction_offset_eV, work_of_separation_J_per_m2, interface_dipole_eV and alignment that aren't known to be sound are left out."}, "run_times": ["structure search with the learned potential PET-MAD and D3 (140 atoms): 548 s on 16 vCPUs (AMD EPYC).", "r²SCAN+rVV10 potentials and edges of a bulk crystal in our DFT code, 2 runs (2 to 4 atoms): 5 to 7 s each on 16 vCPUs (AMD EPYC).", "HSE06 band edges of a bulk crystal in our DFT code, 2 runs (2 to 4 atoms): 4 to 7 s each on 16 vCPUs (AMD EPYC).", "r²SCAN+rVV10 relaxation of a slab in our DFT code, 5 runs (20 to 140 atoms): 24 to 477 s each on 16 vCPUs (AMD EPYC).", "r²SCAN+rVV10 single point of a slab in our DFT code, 3 runs (20 to 140 atoms): 12 to 82 s each on 16 vCPUs (AMD EPYC).", "r²SCAN+rVV10 single point of the table's slab in our DFT code (120 atoms): 26 s on 16 vCPUs (AMD EPYC).", "r²SCAN+rVV10 single point of a slab in our DFT code, 3 runs (20 to 140 atoms): 41 to 93 s each on 8 vCPUs (AMD EPYC, Intel Xeon).", "potentials and band edges of a bulk crystal in our DFT code, in r²SCAN+rVV10, 2 runs (2 to 4 atoms): 4 to 6 s each on 16 vCPUs (AMD EPYC).", "search of a film's placings with the learned potential PET-MAD and D3 (140 atoms): 83 s on 16 vCPUs (AMD EPYC).", "r²SCAN+rVV10 relaxation of a slab in our DFT code (140 atoms): 230 s on 16 vCPUs (AMD EPYC).", "r²SCAN+rVV10 single point of a slab in our DFT code (140 atoms): 49 s on 16 vCPUs (AMD EPYC).", "HSE06 band edges of C, at listed points and over the zone, in our DFT code (2 atoms): 6 s on 16 vCPUs (AMD EPYC).", "HSE06 band edges of CsS, at listed points and over the zone, in our DFT code (4 atoms): 16 s on 16 vCPUs (AMD EPYC)."]}